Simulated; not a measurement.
{"formula": "Rh2SnS3", "space_group": "P-3m1", "property": "electric field gradients and quadrupole couplings", "method": {"name": "r²SCAN", "program": "dft", "known_error": "In our tests on 74 crystals, 83 quadrupole couplings of various elements lay typically 10% from the measured ones, and within 25% four times in five, though small ones can be far off."}, "notes": ["The gradients are for atoms at rest. Vzz is the tensor's principal value of largest size. A coupling is the size of eQVzz/h, for the isotope's tabulated quadrupole moment Q (Stone, IAEA, INDC(NDS)-0833, 2021). A site's number counts its element's sites in the structure's order.", "Spin–orbit coupling is left out, which can move the gradients at and beside Sn. In our tests it moved some heavy elements' by next to nothing, and Bi's in Bi₂Se₃ by over half."], "caution": "Some of these results are doubtful; see the notes after them.", "values": {"sites": {"Rh1": {"Vzz_1e21_V_per_m2": 3.18, "asymmetry": 0.0}, "Rh2": {"Vzz_1e21_V_per_m2": 9.43, "asymmetry": 0.02}, "Sn": {"Vzz_1e21_V_per_m2": -9.62, "asymmetry": 0.0}, "S": {"Vzz_1e21_V_per_m2": 4.82, "asymmetry": 0.97, "Vzz_axis": "towards a neighbouring Rh", "isotope": "33S", "quadrupole_coupling_size_MHz": 8.09, "highest_NQR_line_MHz": 4.63}}}, "structure": {"cell": {"a": 7.034, "c": 5.016}, "sites": [["Rh", "1a", 0, 0, 0], ["Rh", "3e", 0.5, 0, 0], ["Sn", "2d", "1/3", "2/3", 0.3613], ["S", "6i", 0.1727, 0.8273, 0.7574]], "relaxed_in": "r²SCAN", "starting_structure": "a calculated one from the Alexandria database"}, "ground_state": {"method": "r²SCAN", "program": "dft", "energy_above_hull_meV_per_atom": 101, "magnetic_order": "none"}, "notes_on_the_results": {"notes": ["By Löwdin's projections, S's p orbital along the axis of Vzz holds 1.41 electrons, and the two across it 1.52 each on average. These counts move charge from anions to cations, so they compare only between sites with like neighbours, and to about 0.03 electron. In our tests an imbalance of under 0.2 electron followed the gradient poorly.", "At Rh1, Rh2 and Sn, a coarser mesh of k-points may change the gradient by up to a quarter, or by 0.04 × 10²¹ V/m² where it is small.", "Where the asymmetry is near 1, Vzz's sign and axis say little."]}, "run_times": {"this_property": ["r²SCAN single point with electric field gradients (12 atoms, 1,125 k-points): 8 s on 16 vCPUs (AMD EPYC).", "r²SCAN single point with electric field gradients (12 atoms, 480 k-points): 30 s on 4 vCPUs (Intel Xeon).", "r²SCAN single point (12 atoms, 480 k-points): 43 s on 4 vCPUs (Intel Xeon).", "Together these used 7.0 vCPU-minutes."]}}